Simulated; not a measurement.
{"material": "amorphous Si₅Se₉₅", "family": "infrared chalcogenide glasses", "design": {"base": "Se", "second": "Si", "second_percent": 5, "third": null, "third_percent": 0, "fourth": null, "fourth_percent": 0}, "nominal_atomic_percent": {"Se": 95.0, "Si": 5.0}, "method": "One cell of this glass, which learned potentials quenched from the melt and DFT then relaxed. One cell's values scatter about the glass's. The melts were cooled under a load, which was chosen to bring six trial glasses near their measured densities. So fast a quench leaves more disorder than a real glass has, and the composition may really crystallise or unmix. VASP then calculated the cells in r²SCAN+rVV10 at one k-point, without spin. A cell counts as relaxed if no force is over 0.15 eV/Å. A learned potential proposes how the ions follow a strain or a field, and directions in which it slides are pinned. That can leave one cell's modulus a fifth too high. The moduli are Voigt's averages, an upper bound. Neighbours are counted within 0.4 Å of the sum of their covalent radii but not across four-membered rings, and their means are over the atoms. The mean bond length averages each kind of bond's median. The formation energy is from the elements' crystals and molecules, whose runs had their own cutoff and k-meshes, with no correction. The electrons' responses are plain r²SCAN's. The spectrum is of independent electrons on a finer mesh, with the empty bands raised by HSE06's shift. Tauc's line is fitted where α is 100,000 to 400,000 per cm. The index is at 1550 nm, from that spectrum alone. The index leaves out the defects' absorption, below the Tauc gap or under 0.25 eV in r²SCAN. A nearly gapless cell's index can be a fifth from the others'.", "check_against_measurements": {"summary": "Against measurements on chalcogenide films and glasses, this method's mean error, and its root-mean-square error in a change, were: density 3% low and 4% (32 cases, and 1 with no value); Young's modulus 14% low and 20% (32 cases); index 7% high and 11% (18 cases); dielectric constant κ 4% high and 24% (8 cases, and 2 with no value); Tauc gap 22% low and 29% (27 cases). Over amorphous materials of all sorts, they were 1% high and 2% for 50 bond lengths, and 1% high and 13% for 53 coordination numbers. Between like materials the Tauc gap did no better than predicting no change. There were too few cases to judge dielectric constant κ. No formation energy or thermal conductivity was compared.", "properties": {"density": {"bar": "met", "least_change_taken_as_resolved": "10%"}, "Young's modulus": {"bar": "missed, with an error in a change of 20%, against a bar of 13% and 44% for predicting no change", "least_change_taken_as_resolved": "22%"}, "refractive index": {"bar": "missed, with an error in a change of 11%, against a bar of 3.5% and 22% for predicting no change", "least_change_taken_as_resolved": "13%"}, "mean bond length": {"bar": "missed, with an error in a change of 2.7% among films, against a bar of 2% and 22% for predicting no change", "least_change_taken_as_resolved": "4%"}, "mean coordination number": {"bar": "missed, with an error in a change of 13% (15% among films), against a bar of 10% and 69% for predicting no change", "least_change_taken_as_resolved": "17%"}}, "failed": {"Tauc gap, between like materials": "an error in a change of 29%, against a bar of 9% and 24% for predicting no change"}}, "atoms_in_the_cell": {"Se": 95, "Si": 5}, "density_g_per_cm3": 4.161, "youngs_modulus_gpa": 11.328, "mean_coordination": 2.1, "mean_bond_length_angstrom": 2.348, "formation_energy_ev_per_atom": 0.018, "static_dielectric_constant": 7.997, "refractive_index": 2.594, "tauc_gap_ev": 1.552, "bulk_modulus_gpa": 11.506, "shear_modulus_gpa": 4.24, "electronic_dielectric_constant": 6.729, "hse06_gap_between_levels_at_gamma_ev": 1.817, "failures": [], "structure_from_the_learned_potential": {"cubic_cell_side_angstrom": 14.547, "positions_angstrom": {"Se": [[1.302, 11.147, 6.925], [1.908, 0.709, 6.11], [1.602, 11.651, 13.754], [4.605, 0.871, 12.194], [5.668, 9.031, 1.728], [3.689, 5.072, 0.989], [3.563, 11.824, 0.434], [12.39, 2.437, 7.022], [10.186, 10.742, 10.259], [8.955, 14.159, 9.167], [4.409, 9.864, 9.479], [2.876, 3.971, 4.43], [5.986, 4.825, 1.218], [6.21, 5.612, 3.515], [6.881, 14.303, 0.681], [12.236, 10.953, 7.016], [9.891, 14.104, 6.994], [8.876, 6.67, 9.461], [2.826, 3.223, 2.238], [10.031, 0.281, 2.722], [8.797, 11.598, 4.053], [7.426, 9.919, 5.035], [3.424, 2.695, 9.394], [14.234, 13.833, 11.655], [8.687, 4.851, 10.864], [0.654, 6.076, 14.284], [6.633, 7.307, 13.377], [12.971, 0.107, 0.427], [9.447, 7.234, 3.606], [3.318, 6.325, 9.893], [6.145, 2.599, 12.732], [9.128, 0.211, 12.425], [11.789, 5.808, 12.152], [0.67, 10.569, 4.696], [8.282, 11.976, 9.655], [0.568, 4.388, 5.071], [4.679, 8.19, 14.248], [0.749, 0.558, 8.175], [6.989, 8.095, 9.801], [14.088, 10.432, 10.219], [8.727, 3.173, 0.249], [4.865, 4.782, 7.276], [9.045, 8.349, 5.654], [14.287, 7.336, 10.083], [10.314, 10.489, 2.677], [7.143, 12.548, 13.638], [3.071, 13.168, 9.775], [10.976, 2.708, 14.129], [10.675, 9.673, 8.243], [3.417, 5.248, 12.029], [3.511, 7.66, 4.512], [5.242, 1.73, 4.77], [4.505, 11.764, 5.28], [12.629, 7.859, 4.246], [0.416, 8.228, 4.743], [0.146, 1.207, 4.66], [0.206, 3.417, 10.626], [5.712, 12.673, 7.08], [13.357, 12.745, 9.854], [8.456, 5.102, 3.819], [8.181, 0.362, 4.089], [3.26, 13.506, 2.217], [7.485, 8.957, 11.916], [9.353, 11.774, 13.869], [13.899, 13.622, 3.943], [4.497, 11.672, 10.914], [11.472, 6.679, 1.079], [6.84, 2.088, 3.118], [0.688, 6.689, 1.968], [9.246, 9.855, 0.685], [14.334, 7.791, 7.756], [3.744, 9.417, 2.942], [2.597, 1.765, 13.005], [9.031, 3.562, 7.596], [6.394, 6.516, 6.594], [5.207, 12.948, 3.328], [6.008, 2.818, 6.756], [11.188, 7.676, 13.543], [13.985, 3.26, 1.933], [0.474, 9.629, 14.063], [12.125, 0.091, 7.42], [11.293, 1.917, 3.922], [7.77, 3.101, 9.515], [10.549, 2.055, 11.923], [2.611, 8.489, 10.367], [14.262, 3.756, 14.293], [4.559, 14.308, 8.295], [11.896, 7.105, 10.264], [0.853, 4.618, 7.382], [0.123, 13.553, 1.764], [4.748, 8.17, 6.472], [12.537, 13.182, 13.277], [11.673, 3.76, 2.586], [13.431, 9.97, 1.302], [11.195, 3.669, 8.567]], "Si": [[7.713, 1.363, 13.821], [14.122, 10.081, 7.978], [13.228, 7.815, 2.05], [2.386, 3.331, 11.319], [1.243, 2.732, 8.682]]}}, "structure_relaxed_by_dft": {"cubic_cell_side_angstrom": 14.502, "positions_angstrom": {"Se": [[1.193, 11.015, 6.904], [2.256, 0.317, 6.051], [1.504, 11.706, 13.731], [4.945, 0.93, 11.908], [5.596, 9.209, 1.587], [3.719, 5.072, 0.964], [3.471, 12.023, 0.453], [12.653, 2.575, 6.947], [10.029, 11.164, 10.187], [9.197, 0.11, 9.038], [3.969, 9.725, 9.352], [2.726, 3.884, 4.413], [6.018, 4.976, 1.336], [6.248, 5.867, 3.6], [6.806, 14.213, 0.634], [12.042, 11.096, 6.967], [10.039, 14.429, 6.836], [8.42, 6.629, 9.26], [2.841, 3.226, 2.183], [10.056, 0.244, 2.876], [8.538, 11.444, 4.586], [7.496, 9.454, 5.416], [3.59, 2.633, 9.239], [14.301, 13.834, 11.622], [7.544, 5.075, 10.817], [0.324, 5.737, 13.979], [6.905, 7.516, 13.325], [13.003, 0.073, 0.502], [9.614, 7.041, 3.776], [3.291, 6.235, 9.889], [6.313, 2.668, 12.768], [9.301, 0.264, 12.523], [11.259, 5.69, 11.947], [0.494, 10.664, 4.66], [8.239, 12.545, 9.575], [0.501, 4.674, 5.072], [4.832, 8.337, 13.993], [0.946, 0.545, 8.001], [6.922, 8.369, 9.771], [13.906, 10.416, 10.184], [8.759, 3.115, 0.512], [5.251, 4.762, 7.551], [9.322, 8.088, 5.882], [13.841, 7.264, 9.943], [10.155, 10.63, 3.138], [7.212, 12.399, 13.66], [3.27, 13.124, 9.833], [11.029, 2.848, 14.244], [10.389, 9.963, 8.216], [3.557, 5.108, 11.98], [3.429, 7.142, 3.824], [5.257, 1.901, 4.852], [4.515, 11.301, 5.257], [12.661, 7.773, 4.098], [0.484, 8.31, 4.46], [0.751, 1.109, 4.436], [0.366, 3.288, 10.509], [5.749, 12.139, 7.084], [13.356, 12.786, 9.828], [8.422, 5.034, 4.006], [8.058, 0.279, 4.012], [3.125, 13.376, 2.46], [7.764, 9.145, 11.827], [9.37, 11.618, 14.126], [13.825, 13.776, 3.955], [4.522, 11.444, 10.856], [11.317, 6.494, 1.042], [6.764, 2.097, 3.077], [0.634, 6.635, 1.577], [9.158, 9.842, 1.159], [13.923, 7.779, 7.667], [3.558, 9.236, 2.651], [2.872, 1.568, 12.801], [9.459, 3.876, 7.886], [5.913, 6.889, 6.696], [5.13, 12.805, 3.487], [6.41, 2.931, 6.687], [10.662, 7.417, 13.504], [13.956, 3.304, 2.155], [0.544, 9.586, 13.929], [12.33, 0.222, 7.262], [11.192, 1.936, 4.133], [8.084, 3.083, 9.548], [10.515, 2.234, 12.038], [2.304, 8.318, 10.299], [14.192, 3.353, 14.384], [4.81, 13.977, 8.197], [11.409, 7.028, 10.096], [1.296, 4.733, 7.258], [0.008, 13.172, 1.824], [3.771, 7.672, 6.087], [12.535, 13.248, 13.206], [11.631, 3.736, 2.754], [13.202, 9.823, 0.951], [11.737, 3.793, 8.687]], "Si": [[7.81, 1.356, 13.882], [13.868, 10.073, 7.93], [13.104, 7.721, 1.845], [2.561, 3.198, 11.199], [1.404, 2.75, 8.519]]}}, "run_times": ["melt and quench on a learned NEP in LAMMPS, and an anneal on PET-MAD-S 1.6, 6 runs (100 atoms): 968 to 1,345 s each on 4 vCPUs (AMD EPYC, Intel Xeon).", "r²SCAN+rVV10 relaxation in VASP, 6 runs (100 atoms): 877 to 1,584 s each on 16 vCPUs (AMD EPYC).", "r²SCAN response to a field in VASP, 4 runs (100 atoms): 1,037 to 2,839 s each on 16 vCPUs (AMD EPYC, Intel Xeon).", "r²SCAN+rVV10 force constants in VASP, 4 runs (100 atoms): 476 to 818 s each on 16 vCPUs (AMD EPYC).", "r²SCAN+rVV10 elastic constants in VASP, 6 runs (100 atoms): 676 to 1,878 s each on 16 vCPUs (AMD EPYC, Intel Xeon).", "HSE06 levels in VASP, 4 runs (100 atoms): 166 to 210 s each on 16 vCPUs (AMD EPYC, Intel Xeon).", "r²SCAN optical spectrum in VASP, 4 runs (100 atoms): 440 to 597 s each on 16 vCPUs (AMD EPYC, Intel Xeon)."]}